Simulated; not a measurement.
{"formula": "Mg3Cr2Si3O12", "space_group": "Ia-3d", "property": "electric field gradients and quadrupole couplings", "method": {"name": "r²SCAN+U (U = 1 eV on Cr)", "program": "dft", "known_error": "In our tests on 74 crystals, none a known magnet or with a U, 83 quadrupole couplings lay typically 10% from the measured ones, but small ones can be far off, and in four salts with nearly degenerate d orbitals Fe's Mössbauer splittings were mostly 1.6 to 3 times too large."}, "notes": ["The gradients are for atoms at rest. Vzz is the tensor's principal value of largest size. A coupling is the size of eQVzz/h, for the isotope's tabulated quadrupole moment Q (Stone, IAEA, INDC(NDS)-0833, 2021).", "The gradients are those of the magnetic state, whose order, uneven filling of the orbitals or slight distortion can give a site a gradient or an asymmetry that the structure's symmetry forbids. Where it makes a site's atoms differ, the largest is given. An NQR line leaves out the hyperfine field of that order, which would split it.", "The remaining notes are on the crystal's structure and ground state.", "In our tests on oxides, the gap in r²SCAN with a U missed measured ones by 0.5 eV on average, and was about as often too wide as too narrow.", "r²SCAN+U can choose the wrong magnetic order, or give one to a crystal that really has none."], "caution": "The crystal's structure or ground state is in some doubt; see the notes after the results.", "values": {"sites": {"Mg": {"Vzz_1e21_V_per_m2": -0.97, "asymmetry": 0.28, "Vzz_axis": "along ⟨100⟩", "isotope": "25Mg", "quadrupole_coupling_size_MHz": 4.65, "highest_NQR_line_MHz": 1.38}, "Cr": {"Vzz_1e21_V_per_m2": -0.014, "asymmetry": 0.0, "isotope": "53Cr", "quadrupole_coupling_size_MHz": 0.05, "highest_NQR_line_MHz": 0.025}, "Si": {"Vzz_1e21_V_per_m2": -2.04, "asymmetry": 0.0}, "O": {"Vzz_1e21_V_per_m2": 5.63, "asymmetry": 0.53, "isotope": "17O", "quadrupole_coupling_size_MHz": 3.48, "highest_NQR_line_MHz": 0.995}}}, "structure": {"cell": {"a": 11.609}, "sites": [["Mg", "24c", 0.125, 0, 0.25], ["Cr", "16a", 0, 0, 0], ["Si", "24d", 0.375, 0, 0.25], ["O", "96h", 0.0338, 0.0541, 0.657]], "relaxed_in": "r²SCAN+U (U = 1 eV on Cr)", "starting_structure": "a calculated one from the Materials Project"}, "ground_state": {"method": "r²SCAN+U", "program": "dft", "energy_above_hull_meV_per_atom": 49, "magnetic_order": "antiferromagnetic", "kind_of_order_is_decided_in_this_method": false}, "notes_on_the_results": {"notes": ["The remaining notes are on the crystal's structure and ground state.", "The magnetic order is undecided, since the lowest states are too close to rank with confidence.", "The gap depends on the order: in r²SCAN+U and on the same k-points, another state, with a net moment of 1.5 μB per formula unit, has a gap that is 0.15 eV narrower."]}, "run_times": {"this_property": ["r²SCAN+U single point with electric field gradients (80 atoms, 4×4×4 k-mesh, spin-polarised): 59 s on 16 vCPUs (AMD EPYC)."]}}